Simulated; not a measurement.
{"formula": "YOBr", "space_group": "P4/nmm", "property": "Bader charges", "method": {"name": "r²SCAN+rVV10, with Bader's analysis of the density", "program": "our DFT code", "known_error": "In our tests on over 100 crystals, our DFT code's and VASP's mean charges of an element differed by 0.01 e in the median, and by about 0.3 e at most, in perchlorates, where our DFT code's match a calculation with all the electrons."}, "notes": ["A Bader charge is not an oxidation state: in a salt it's usually smaller, and in an alloy it also counts how the atoms share the space.", "Our own script averages the atoms' charges, and gives any maximum of the density on a bond between two like atoms of a non-metal or metalloid to those atoms.", "The remaining notes are on the crystal's structure and ground state.", "The gap in r²SCAN+rVV10 is typically 20 to 30% too narrow, by our tests."], "caution": "The crystal's structure or ground state is in some doubt; see the notes after the results.", "structure": {"origin_choice": 2, "cell": {"a": 3.832, "c": 8.22}, "sites": [["Y", "2c", 0.25, 0.25, 0.137], ["O", "2a", 0.75, 0.25, 0], ["Br", "2c", 0.25, 0.25, 0.6649]], "relaxed_in": "r²SCAN+rVV10", "starting_structure": "a calculated one from the Materials Project"}, "values": {"mean_charges_e": {"Y": 2.19, "O": -1.41, "Br": -0.78}, "mean_basin_volumes_Å3": {"Y": 13.6, "O": 12.4, "Br": 34.4}}, "ground_state": {"method": "r²SCAN+rVV10", "program": "our DFT code", "energy_above_hull_meV_per_atom": 0, "magnetic_order": "none"}, "notes_on_the_results": {"notes": ["The remaining notes are on the crystal's structure and ground state.", "Only estimates put some other structures of this formula higher, so one may still be lower. They rest partly on a stored DFT result in our DFT code's r²SCAN+D3, shifted by a fit to the scale of our DFT code's r²SCAN+rVV10, and partly on a structure that a learned potential relaxed, and DFT didn't."]}, "run_times": {"this_property": ["Our DFT code, r²SCAN+rVV10 single point with Bader charges (6 atoms, 294 k-points): 9 s on 4 vCPUs (Intel Xeon)."]}}